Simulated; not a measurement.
{"film": "amorphous In–Ga–Zn oxide (In:Ga:Zn = 3:1:1)", "defect": "one added H", "method": "Plane-wave PAW DFT in VASP 6.6.1, with the potentials In_d, Ga_d_GW, Zn, O and H, at 450 eV, in a periodic amorphous cell of about 72 metal atoms, made self-consistent at the one k-point (¼, ¼, ¼). Each run begins with a rough one in PBEsol, which in a charged cell gives a BRMIX warning, as it starts from neutral atoms. Every run is a single point at a structure that r²SCAN relaxed in our DFT code, in a cell that a learned potential had quenched. A defect's structure is a minimum from a search about one site. It needn't be the lowest there, nor its charge the stable one. The cell has one defect for about 100 O, and a uniform background cancels any charge. Its O are matched to the perfect film's by the least movement, which also names any vacant site, and a distance from the defect is from the nearest of that site and its H. r²SCAN and LAK are meta-GGAs, and HSE06 is a screened hybrid. A hyperfine coupling, as ESR or ENDOR sees it, is between the cell's one unpaired electron and a nucleus, with the atoms at rest, scalar relativity and no spin–orbit coupling. It has an isotropic (Fermi contact) part and a dipolar one, and its principal values include both. The core's polarisation is included for O, and left out for the metals. The nuclear g-factors are 5.586 for ¹H, −0.758 for ¹⁷O, 1.231 for ¹¹⁵In, 1.344 for ⁶⁹Ga and 0.350 for ⁶⁷Zn, from PySCF's table. An atom's spin is that within its own sphere, so the atoms' spins add up to less than one, and H's small sphere holds only about 37% of a neutral H atom's. The spread is the share of the atoms over which the spin lies, by the participation ratio of their spins' sizes. The pattern's standard deviation is that in field of all the ESR lines together, resolved splittings included, from the couplings of all the cell's In, Ga and H, taken as those isotopes, over all directions, at a g of 2 and in a much greater field. It isn't one line's width, and where one nucleus gives most of it, ESR may see separate lines. In, Ga and Zn count as bonded to O within 2.65, 2.35 and 2.5 Å, and to H within 2.45, 2.2 and 2.25, and H to O within 1.3.", "film's_making": "The film is modelled by 8 cubic, periodic and stoichiometric cells of 168 atoms, with no surface and no hydrogen of their own. A learned potential cooled each from a melt, at 10 K/ps from 1,900 to 700 K, at no pressure. r²SCAN relaxed the cells to zero pressure, though a cube keeps a shear stress of about 1 GPa, and aged them: it put a vacancy (neutral, and +2) or a proton at each O, or a hydride beside each metal atom, relaxed, undid that and relaxed again, and kept any form that was over 0.04 eV lower with no O–O or metal–metal bond. A wider search can still find lower ones. A sputtered or ALD film isn't made so, and its structure may differ.", "known_errors": "Such a form is almost never the stable one, and many sites have none. Of about 2,100, 99% lay over the mean of the two neighbouring charges in HSE06, and a neutral H atom by 1.7 to 3.2 eV. In eight small radicals in r²SCAN, each element's largest principal values were on average within 3% of those of PySCF with all electrons. In another, whose spin lies in a p orbital of O, r²SCAN's isotropic part there was 50% too large, and HSE06's 4%. At a Zn with spin in its d shell, the core's term that is left out can exceed the isotropic coupling. In six defects' cells in r²SCAN, four k-points moved the largest isotropic coupling by at most 3%, though in three the gap closed, so a larger cell, which wasn't tried, might not hold the electron so. LAK's and HSE06's values are at r²SCAN's structure, and would differ at their own. No second code has repeated a film.", "lab_check": "Against the largest principal values at ten nuclei, of interstitial Zn in ZnSe, H in CaF₂, muonium in MgO and the radicals ZnH, GaO and InO, HSE06's median miss was 5%, with eight within 30%, which passes our bars of 15% and three quarters. r²SCAN's was 5%, and LAK's 6%. But the only Ga and In among them, in GaO and InO, were 46 and 68% too small in HSE06, 30 and 44% in r²SCAN, and 10 and 12% in LAK. We found no measured coupling of a vacancy, or in a film.", "series": "Hyperfine couplings: added H atoms in amorphous In–Ga–Zn oxide (In:Ga:Zn = 3:1:1)", "cell": {"name": "cell 5, site 99", "atoms_with_no_defect": "In42 Ga14 Zn14 O98", "side_Å": 13.07, "film's_density_g/cm³": 6.27}, "charge": "0", "hydrogen_is": "H on metal", "about_this_form": ["This form is a minimum in r²SCAN, but not in HSE06. Relaxing it in HSE06 in our DFT code led to another structure, with a move of 1.6 Å and a formation energy about 2.8 eV lower, whose highest electron lies in the conduction band. All values here, HSE06's included, are at r²SCAN's structure."], "electrons": "one fewer than O²⁻, OH⁻, H⁻ and H₂ need, as with a neutral H atom or a hole on O", "spin's_spread": {"r²SCAN": 0.055, "LAK": 0.055, "HSE06": 0.042}, "atom_with_the_most_spin_in_its_sphere": {"r²SCAN": "O 137", "LAK": "O 137", "HSE06": "O 137"}, "nuclei,_which_are_any_H_and_the_atoms_with_the_most_spin_or_contact_density": [{"nucleus": "¹H of atom 168", "neighbours_(and_how_many_O_each_metal_has)": "Zn at 1.72 Å (4 O), In at 1.89 Å (4 O); nearest O at 2.49 and 2.52 Å", "spin_in_s,_p_and_d": {"r²SCAN": "0.097 0.000 0.000", "LAK": "0.094 0.000 0.000", "HSE06": "0.129 0.000 0.000"}, "isotropic_coupling_MHz": {"HSE06": 490}, "principal_values_MHz": {"HSE06": [487, 488, 494]}}, {"nucleus": "¹⁷O of atom 137", "neighbours_(and_how_many_O_each_metal_has)": "Zn at 1.97 Å (4 O), In at 2.17 Å (6 O), In at 2.18 Å (6 O), In at 2.25 Å (6 O)", "from_the_defect_Å": 2.49, "in_the_perfect_film": "Zn at 1.93 Å (4 O), In at 2.15 Å (5 O), In at 2.22 Å (6 O), In at 2.26 Å (6 O)", "moved_from_there_Å": 0.84, "spin_in_s,_p_and_d": {"r²SCAN": "0.005 0.198 0.000", "LAK": "0.006 0.204 0.000", "HSE06": "0.006 0.239 0.000"}, "isotropic_coupling_MHz": {"HSE06": -31}, "principal_values_MHz": {"HSE06": [14, 14, -122]}}, {"nucleus": "¹⁷O of atom 140", "neighbours_(and_how_many_O_each_metal_has)": "Zn at 1.85 Å (4 O), Zn at 1.93 Å (4 O), In at 2.12 Å (6 O)", "from_the_defect_Å": 2.59, "in_the_perfect_film": "Zn at 1.84 Å (4 O), Zn at 1.89 Å (4 O), In at 2.09 Å (6 O)", "moved_from_there_Å": 0.07, "spin_in_s,_p_and_d": {"r²SCAN": "0.004 0.113 0.000", "LAK": "0.004 0.118 0.000", "HSE06": "0.004 0.122 0.000"}, "isotropic_coupling_MHz": {"HSE06": -25.7}, "principal_values_MHz": {"HSE06": [-2.4, -2.7, -72.1]}}, {"nucleus": "⁶⁷Zn of atom 61", "neighbours": "O at 1.93, 1.97, 2.03 and 2.08 Å; H at 1.72 Å; nearest metal In at 3.02 Å", "from_the_defect_Å": 1.72, "in_the_perfect_film": "O at 1.89, 1.93, 2.01 and 2.10 Å; nearest metal In at 3.00 Å", "moved_from_there_Å": 0.19, "spin_in_s,_p_and_d": {"r²SCAN": "-0.014 -0.010 0.100", "LAK": "-0.014 -0.012 0.107", "HSE06": "-0.018 -0.011 0.095"}, "isotropic_coupling_MHz": {"HSE06": -78.6}, "principal_values_MHz": {"HSE06": [-61.9, -77.8, -96.1]}}, {"nucleus": "¹¹⁵In of atom 39", "neighbours": "O at 2.04, 2.06, 2.12 and 2.21 Å; H at 1.89 Å; nearest metal Zn at 3.01 Å", "from_the_defect_Å": 1.89, "in_the_perfect_film": "O at 2.06, 2.08, 2.13, 2.15 and 2.24 Å; nearest metal Zn at 2.99 Å", "moved_from_there_Å": 0.17, "spin_in_s,_p_and_d": {"r²SCAN": "-0.001 0.010 0.015", "LAK": "-0.001 0.010 0.014", "HSE06": "-0.004 0.012 0.018"}, "isotropic_coupling_MHz": {"HSE06": -123}, "principal_values_MHz": {"HSE06": [-71, -144, -155]}}, {"nucleus": "¹¹⁵In of atom 2", "neighbours": "O at 2.04, 2.11, 2.15, 2.17, 2.24 and 2.25 Å; nearest metal Zn at 2.91 Å", "from_the_defect_Å": 3.69, "in_the_perfect_film": "O at 2.07, 2.13, 2.15, 2.21, 2.22 and 2.25 Å; nearest metal Zn at 2.93 Å", "moved_from_there_Å": 0.11, "spin_in_s,_p_and_d": {"r²SCAN": "-0.002 -0.003 0.001", "LAK": "-0.002 -0.003 0.001", "HSE06": "-0.002 -0.003 0.001"}, "isotropic_coupling_MHz": {"HSE06": -61.8}, "principal_values_MHz": {"HSE06": [-60.9, -61.3, -63.0]}}, {"nucleus": "¹¹⁵In of atom 35", "neighbours": "O at 2.10, 2.18, 2.18, 2.22, 2.25 and 2.34 Å; nearest metal Zn at 2.98 Å", "from_the_defect_Å": 3.66, "in_the_perfect_film": "O at 2.11, 2.15, 2.21, 2.26, 2.26 and 2.30 Å; nearest metal In at 3.14 Å", "moved_from_there_Å": 0.11, "spin_in_s,_p_and_d": {"r²SCAN": "-0.002 -0.002 0.001", "LAK": "-0.002 -0.002 0.001", "HSE06": "-0.002 -0.002 0.001"}, "isotropic_coupling_MHz": {"HSE06": -59.1}, "principal_values_MHz": {"HSE06": [-57.7, -59.1, -60.5]}}], "ESR_pattern's_standard_deviation_mT": {"whole": {"r²SCAN": 14.5, "LAK": 14.5, "HSE06": 19.5}, "without_the_nucleus_that_adds_most": {"r²SCAN": 12.8, "LAK": 12.9, "HSE06": 14.4}}, "run_times": ["r²SCAN single point with spin, and hyperfine couplings, in VASP (169 atoms): 1,627 s on 16 vCPUs (Intel Xeon).", "LAK single point with spin, and hyperfine couplings, in VASP (169 atoms): 2,335 s on 16 vCPUs (Intel Xeon).", "HSE06 single point with spin, and hyperfine couplings, in VASP (169 atoms): 3,533 s on 32 vCPUs (Intel Xeon)."]}